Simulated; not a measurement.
{"formula": "Mg2Ir3Ge2", "space_group": "R-3m", "property": "optical response and colour of a metal", "method": {"name": "r²SCAN", "program": "dft", "known_error": "In our tests on 21 metals, its reflectance near 633 nm missed the measured one by 4 percentage points in the median, but by 19 to 28 in copper, TiN and AuAl₂, and in an earlier test by 38 in VN."}, "notes": ["The spectrum is that of independent particles, without local fields or spin–orbit coupling. The free electrons' damping isn't calculated, but taken as 0.1 eV. The transitions between bands are smeared by 0.1 eV, and their lifetimes, which would smooth peaks and dips, are left out.", "A reflectance is a flat surface's at normal incidence, and the colour is that of its mirror reflection in daylight. They and ε are means over polarisations. The film is free-standing and has that mean ε, and the sunlight is AM1.5G. The sphere is far smaller than the wavelength, and a value for a range is a mean over photon energy. The dip is the lowest clear local minimum from 390 to 750 nm, and its place is only rough.", "The lowest plasmon is taken as the first energy at which ε₁ rises through zero with an ε₂ under 2, or under 5 if that zero is sharp. The strongest peak of energy loss can lie far higher. Over 8 eV ε₁ often grazes zero, so the plasmon can be many eV wide, and another zero could have counted. Its energy hasn't been tested against measurement."], "structure": {"cell": {"a": 4.284, "c": 20.906}, "sites": [["Mg", "6c", 0, 0, 0.1309], ["Ir", "3a", 0, 0, 0], ["Ir", "6c", 0, 0, 0.2644], ["Ge", "6c", 0, 0, 0.391]], "relaxed_in": "r²SCAN", "starting_structure": "a calculated one from the Alexandria database"}, "values": {"unscreened_plasma_energy_of_free_electrons_eV": 5.04, "least_unscreened_plasma_energy_over_polarisations_eV": 2.21, "polarisation_of_plasmon_and_onset": "across c", "lowest_plasmon_eV": 20.02, "interband_onset_eV": null, "reflectance_percent": {"450 nm": 51, "550 nm": 51, "633 nm": 53, "650 nm": 52}, "permittivity_at_633_nm": {"ε1": 2.4, "ε2": 19}, "dip_in_reflectance": {"wavelength_nm": 730, "reflectance_percent": 48}, "interband_ε2": {"0.5 eV": 44, "0.75 eV": 26, "1 eV": 15, "1.25 eV": 13, "1.5 eV": 13, "2 eV": 17, "3 eV": 9.5, "5 eV": 10}, "colour_CIELAB": {"L*": 77, "a*": -2, "b*": 0, "C*": 2}, "sunlight_absorbed_by_an_opaque_piece_percent": 44, "daylight_through_a_10_nm_film_percent": 25, "width_of_hyperbolic_range_eV": 0.11, "absorption_of_a_small_sphere_in_water_um2_per_um3": {"400 to 700 nm": 17, "700 to 1350 nm": 6.0}, "mean_interband_ε2_from_800_to_2500_nm": 20}, "ground_state": {"method": "r²SCAN", "program": "dft", "energy_above_hull_meV_per_atom": 56, "magnetic_order": "none"}, "notes_on_the_results": {"notes": ["The free electrons' plasma energy is 5.04 eV (6.0 across c and 2.2 along c). The plasmon is given for light polarised across c, where the crystal conducts best. That polarisation's ε₁ first rises through zero at 1.69 eV, but with an ε₂ of 16 that is too damped to count as a plasmon. The lowest zero that is sharp, or has little loss, is the plasmon at 20.02 eV.", "Up to 8 eV, the mean ε₂ of the transitions between bands has local peaks of 20 at 2.4 eV and 10 at 4.9 eV. For light polarised across c, the ε₂ of the transitions between bands is already over 1 at 0.3 eV, the lowest energy that is looked at, so no onset is given. A clear window, in which it stays under 1 just above the plasmon, is looked for only where the plasmon lies under 5 eV.", "At 633 nm, by axis, ε is −2.7 + 20i across c and 13 + 16i along c. Depending on the polarisation, it reflects 56% across c and 45% along c, a contrast of 11 points.", "The absorption of a small sphere of it in water has no strong, clear peak between 0.5 and 5 eV, but rises to 45 μm² per μm³ by 5 eV. The sphere's plasmon needs ε₁ near −3.5 and a small ε₂.", "From 1.05 eV to 1.16 eV the crystal is hyperbolic: ε₁ is negative for one polarisation and positive for another, and in both larger in size than ε₂. The loss matters least at 1.12 eV, where ε is −20 + 17i across c and 12 + 11i along c. Its lower end is set by the positive ε₁, and just beyond it ε is 12 + 12i along c. Its upper end is set by the negative ε₁, and just beyond it ε is −16 + 17i across c."]}, "run_times": {"this_property": ["r²SCAN single point with independent-particle optics (7 atoms, 500 k-points, 100 bands, k·p interpolation between the k-points): 59 s on 4 vCPUs (AMD EPYC)."]}}